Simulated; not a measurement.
{"subject": "4H-SiC with In on 1.56% of the C sites (7.6×10²⁰ cm⁻³)", "series": ["Dopants on 1.56% of the C sites of 4H-SiC (7.6×10²⁰ cm⁻³)", "In on C in 4H-SiC"], "host": {"name": "4H-SiC", "space_group": "P6_3mc", "conventional_vectors_ang": {"a": [1.539, -2.665, 0.0], "b": [-3.078, 0.0, 0.0], "c": [0.0, 0.0, -10.077]}, "about": "Its lattice was relaxed beforehand in our DFT code, with r²SCAN.", "conduction_edge_at": "M", "valence_edge_at": "Γ"}, "cell": {"about": "One neutral dopant in a periodic cell with the undoped lattice, so the dopants form an ordered array, all of them substitutional, with no pairs, clusters or compensating defects. It doesn't show whether so much can be dissolved, or how much of it would be active in a real sample. In particular, one neutral dopant can't form a negative DX centre by taking another's electron.", "formula": "Si64C63In", "nearest_dopants_apart_ang": 10.1, "vectors_ang": [[0.0, 0.0, 10.077], [12.311, 0.0, 0.0], [-6.156, 10.662, 0.0]]}, "structure": {"method": "r²SCAN in VASP 6.6.1 (our patched build), on a k-mesh of 3×3×3, through Γ, with our own optimiser. PBEsol first relaxed 12 starts with no symmetry in a cell of 72 atoms: the dopant on each of the 2 distinct sites, and on the best one or two, with its neighbours moved out or in, with a bond broken in either of two ways, and shaken. r²SCAN then relaxed the lowest few there, each with the symmetry that it nearly had, and the best once more with no symmetry and a bond stretched. The lowest, and up to three others that might be lower at this concentration, were then relaxed in this cell. A form with less symmetry is taken only if it's lower by about 0.03 eV. In r²SCAN, a dopant whose valence differs from the replaced atom's began with a moment, and unless one is given lost it, or was lower without it. A hybrid's own relaxation, which wasn't run, might trap a carrier that this leaves free.", "site": "C 2b, beside 4 Si (hexagonal)", "point_group": "3m", "keeps_the_site's_symmetry": true, "dopant's_move_ang": 0.03, "bonds_ang": ["Si 2.274", "Si 2.288", "Si 2.288", "Si 2.288"], "moment_bohr_magnetons": 1.0, "the_replaced_atom's_bonds_ang": ["Si 1.883", "Si 1.883", "Si 1.883", "Si 1.895"], "atoms_near_the_dopant_ang": ["In 0.000 0.000 0.000", "Si 0.000 0.000 -2.274", "Si 1.852 1.069 0.812", "Si -1.852 1.069 0.812", "Si 0.000 -2.139 0.812", "C -1.582 2.739 0.028", "C 1.581 -2.740 0.028", "C 3.163 0.001 0.028", "C 1.582 2.739 0.028", "C -3.163 0.001 0.028", "C -1.581 -2.740 0.028", "C 1.599 0.923 -2.597", "C -1.599 0.923 -2.597", "C 0.000 -1.847 -2.597", "C 1.592 0.919 2.646", "C -1.592 0.919 2.646", "C 0.000 -1.839 2.646", "Si -1.550 2.663 -1.874", "Si 1.531 -2.674 -1.874", "Si 3.082 0.011 -1.874", "Si 1.550 2.663 -1.874", "Si -3.082 0.011 -1.874", "Si -1.531 -2.674 -1.874", "Si 0.000 3.560 0.656", "Si 3.083 -1.780 0.656", "Si -3.083 -1.780 0.656", "Si 1.551 -0.895 3.182", "Si 0.000 1.791 3.182", "Si -1.551 -0.895 3.182"], "other_forms": [{"energy_over_it_eV": 0.1, "site": "C 2a, beside 4 Si (quasi-cubic)", "point_group": "3m", "keeps_the_site's_symmetry": true, "dopant's_move_ang": 0.05, "bonds_ang": ["Si 2.258", "Si 2.286", "Si 2.286", "Si 2.286"], "moment_bohr_magnetons": 1.0}], "notes": ["Another site or form lies close, and the other methods might prefer it."]}, "lattice_strain": {"method": "r²SCAN in VASP 6.6.1 (our patched build): the doped cell's stress, less the undoped cell's and corrected for the plane waves' cutoff and the forces left on its atoms, over the host's stiffness. This is the strain that would free the cell, to first order, averaged over the dopant's orientations. It includes the free carriers' own effect. The bands below are at the undoped lattice, and the gap's further change is the undoped host's under this strain, in r²SCAN.", "known_error": "Against measured lattices, for 17 dopants in Si, Ge, diamond, GaAs, GaSb and two oxides, the median error in the strain over the dopants' density was 0.25 Å³, or 9%, with every sign right, which passed our check. In those oxides, Nb's in SrTiO₃ was 1% too large, and Sn's in In₂O₃ 37% too small. It has no layered host.", "mean_linear_strain_percent": 0.575, "by_axis_percent": {"across c": 0.52, "along c": 0.685}, "linear_strain_over_the_dopants'_density_ang3": 7.6, "gap's_further_change_eV": -0.018}, "bands": {"method": "Each method is a self-consistent run in VASP 6.6.1 (our patched build) on the structure above, with a Gaussian smearing of 0.08 eV and no spin–orbit coupling. Our own script unfolds its orbitals by projecting them on the host's Bloch states. A doped cell's band edge is where most of the weight of the host's edge state has gone, so the dopant's own states may lie in the gap beyond it. Where the dopant splits degenerate states, an edge or valley is the mean of those that fold onto one k-point of the cell. Changes are from the same cell with no dopant, and an edge's own shift is against the mean potential at the cores of the host's atoms beyond the dopant's neighbours. A share on an atom is that of the weight within all the atoms' spheres. Carriers count as free where over half of their orbital (or 35%, if that gives a whole number of them) lies on the host's few states nearest the edge, or nearly all on its nearest dozen, and the edge itself holds some. Two filled orbitals that share one such state evenly count as one. The plane waves reach 430 eV, with the PAW files C_GW, In_d_GW and Si_GW. The array folds host states near the valence edge onto each other, and the dopant's self-consistent potential mixes them. The scattering potential is the root-mean-square matrix element between those that first become nearly level, about 0.14 eV from the edge and 0.59 Å⁻¹ apart, times the cell's volume. Where a second band is nearly level at the same wavevector, the mean includes the element with it too, which may be zero by symmetry. In the Born approximation the rate of scattering between them goes as its square. It isn't a mobility, and says nothing of scattering between other states. It's left out where the dopant mixes them strongly with further levels. Levels are from the doped cell's valence edge, and their ranges are over the k-points that were run. The dopant's own are the states with over a quarter of their weight on it, within the energies that were looked at.", "known_error": "Which of a dopant's carriers are bound, and its own levels, weren't checked against measurements, and one dopant in a cell can't be a mixture of charge states. Mo on 6.25% of In₂O₃'s In sites has no free electrons here in HSE06, though measured Mo-doped films have 2 to 5×10²⁰ cm⁻³. In our tests on F in ZnO and Al in Si, a cutoff of 620 eV with finer grids moved the meta-GGAs' change of gap, Fermi level and mass by at most 1%. For Al in 54 atoms of Si, a finer k-mesh moved HSE06's by 3%, 1% and under 1%. The array's shape matters. For 147 dopants in two shapes of cell, scaled to one concentration, r²SCAN's change of gap differed by a median of 0.012 eV (28% of it), and for one in ten by over 0.04 eV, or more than its own size.", "HSE06, a screened hybrid": {"k_mesh": "2×2×2, shifted off Γ", "spin": "It was started with a moment, and the array's moments are all parallel. An edge's level is the two spins' mean.", "outcome": "It gives no free carriers to the host's bands. The Fermi level lies in a partly filled band of the dopant's own making.", "moment_bohr_magnetons": {"cell": 1.0, "in_the_dopant's_sphere": 0.24, "in_its_neighbours'": 0.2}, "undoped_gap_eV": 3.136, "gap_change_eV": 0.123, "conduction_edge": {"shift_eV": 0.005, "weight_kept_percent": 94, "on_the_dopant_percent": 2.8, "split_in_the_minority_spin_between": [{"shift_eV": -0.121, "weight_percent": 25}, {"shift_eV": 0.055, "weight_percent": 70}], "minority_spin_over_majority_eV": 0.01}, "valence_edge": {"shift_eV": -0.118, "weight_kept_percent": 86, "on_the_dopant_percent": 0.6, "split_in_the_majority_spin_between": [{"shift_eV": -0.124, "weight_percent": 86}, {"shift_eV": 1.496, "weight_percent": 9}], "minority_spin_over_majority_eV": 0.012}, "valence_band_at_the_level_that_one_hole_for_each_dopant_would_reach": {"slope_over_the_undoped_band's": 0.92, "at_each_pair_of_k_points": [0.93, 0.92], "with_only_the_seven_nearest_put_down_to_the_array": 0.91, "with_the_array's_own_slowing": 0.81, "weight_kept_percent": 83, "on_the_dopant_percent": 0.4, "on_the_replaced_atom_when_undoped_percent": 1.2}, "scattering_potential_for_holes_eV_ang3": 110.0, "impurity_bands_in_the_gap": [{"spin": "majority", "range_at_its_few_k_points_eV": [1.09, 1.61], "on_the_dopant_percent": 31, "on_its_neighbours_percent": 26, "can_hold_electrons": 3}, {"spin": "minority", "range_at_its_few_k_points_eV": [1.31, 1.37], "on_the_dopant_percent": 31, "on_its_neighbours_percent": 27, "can_hold_electrons": 1}, {"spin": "minority", "range_at_its_few_k_points_eV": [1.72, 2.26], "on_the_dopant_percent": 32, "on_its_neighbours_percent": 27, "can_hold_electrons": 1}, {"spin": "minority", "range_at_its_few_k_points_eV": [2.11, 2.26], "on_the_dopant_percent": 31, "on_its_neighbours_percent": 26, "can_hold_electrons": 1}], "dopant's_own_levels": [{"shell": "p", "spin": "majority", "range_at_its_few_k_points_eV": [1.12, 1.61], "on_the_dopant_percent": 31}, {"shell": "p", "spin": "minority", "range_at_its_few_k_points_eV": [1.32, 1.37], "on_the_dopant_percent": 31}, {"shell": "p", "spin": "minority", "range_at_its_few_k_points_eV": [2.11, 2.25], "on_the_dopant_percent": 31}], "energies_looked_at_eV": [-1.1, 6.8], "notes": ["Its k-mesh is too coarse to give a wide band's mean level or filling, and may part one such band into several entries."]}, "r²SCAN, a meta-GGA": {"k_mesh": "4×4×4, shifted off Γ", "spin": "It was started with a moment, and the array's moments are all parallel. An edge's level is the two spins' mean.", "outcome": "It gives no free carriers to the host's bands. The Fermi level lies in a partly filled band of the dopant's own making.", "moment_bohr_magnetons": {"cell": 1.0, "in_the_dopant's_sphere": 0.22, "in_its_neighbours'": 0.18}, "undoped_gap_eV": 2.605, "gap_change_eV": 0.123, "conduction_edge": {"shift_eV": 0.008, "weight_kept_percent": 93, "on_the_dopant_percent": 3.1, "split_in_the_minority_spin_between": [{"shift_eV": -0.113, "weight_percent": 25}, {"shift_eV": 0.058, "weight_percent": 69}], "minority_spin_over_majority_eV": 0.012}, "valence_edge": {"shift_eV": -0.115, "weight_kept_percent": 85, "on_the_dopant_percent": 0.7, "split_in_the_majority_spin_between": [{"shift_eV": -0.12, "weight_percent": 85}, {"shift_eV": 1.429, "weight_percent": 10}], "minority_spin_over_majority_eV": 0.01}, "valence_band_at_the_level_that_one_hole_for_each_dopant_would_reach": {"slope_over_the_undoped_band's": 0.92, "at_each_pair_of_k_points": [0.93, 0.92], "with_only_the_seven_nearest_put_down_to_the_array": 0.91, "with_the_array's_own_slowing": 0.8, "weight_kept_percent": 83, "on_the_dopant_percent": 0.4, "on_the_replaced_atom_when_undoped_percent": 1.2}, "scattering_potential_for_holes_eV_ang3": 110.0, "impurity_bands_in_the_gap": [{"spin": "minority", "mean_eV": 1.25, "range_eV": [1.2, 1.28], "filled_percent": 100, "on_the_dopant_percent": 31, "on_its_neighbours_percent": 26, "can_hold_electrons": 1}, {"spin": "majority", "mean_eV": 1.26, "range_eV": [1.03, 1.54], "filled_percent": 100, "on_the_dopant_percent": 31, "on_its_neighbours_percent": 25, "can_hold_electrons": 3}, {"spin": "minority", "mean_eV": 1.69, "range_eV": [1.42, 1.92], "filled_percent": 50, "on_the_dopant_percent": 32, "on_its_neighbours_percent": 26, "can_hold_electrons": 2}], "dopant's_own_levels": [{"shell": "p", "lies": "in the gap", "spin": "majority", "mean_eV": 1.26, "range_eV": [1.04, 1.54], "filled_percent": 100, "on_the_dopant_percent": 31}, {"shell": "p", "lies": "in the gap", "spin": "minority", "mean_eV": 1.55, "range_eV": [1.2, 1.92], "filled_percent": 67, "on_the_dopant_percent": 32}], "energies_looked_at_eV": [-1.1, 6.2]}, "TASK, a meta-GGA made for band gaps": {"k_mesh": "4×4×4, shifted off Γ", "spin": "It was started with a moment, and the array's moments are all parallel. An edge's level is the two spins' mean.", "outcome": "It gives no free carriers to the host's bands. The Fermi level lies in a partly filled band of the dopant's own making.", "moment_bohr_magnetons": {"cell": 1.0, "in_the_dopant's_sphere": 0.27, "in_its_neighbours'": 0.19}, "undoped_gap_eV": 2.955, "gap_change_eV": 0.118, "conduction_edge": {"shift_eV": 0.0, "weight_kept_percent": 93, "on_the_dopant_percent": 3.1, "split_in_the_minority_spin_between": [{"shift_eV": -0.153, "weight_percent": 25}, {"shift_eV": 0.063, "weight_percent": 65}], "minority_spin_over_majority_eV": 0.014}, "valence_edge": {"shift_eV": -0.118, "weight_kept_percent": 85, "on_the_dopant_percent": 0.7, "split_in_the_majority_spin_between": [{"shift_eV": -0.124, "weight_percent": 85}, {"shift_eV": 1.562, "weight_percent": 9}], "minority_spin_over_majority_eV": 0.012}, "valence_band_at_the_level_that_one_hole_for_each_dopant_would_reach": {"slope_over_the_undoped_band's": 0.92, "at_each_pair_of_k_points": [0.93, 0.92], "with_only_the_seven_nearest_put_down_to_the_array": 0.91, "with_the_array's_own_slowing": 0.8, "weight_kept_percent": 83, "on_the_dopant_percent": 0.4, "on_the_replaced_atom_when_undoped_percent": 1.2}, "scattering_potential_for_holes_eV_ang3": 120.0, "impurity_bands_in_the_gap": [{"spin": "minority", "mean_eV": 1.37, "range_eV": [1.33, 1.4], "filled_percent": 100, "on_the_dopant_percent": 31, "on_its_neighbours_percent": 26, "can_hold_electrons": 1}, {"spin": "majority", "mean_eV": 1.38, "range_eV": [1.16, 1.68], "filled_percent": 100, "on_the_dopant_percent": 32, "on_its_neighbours_percent": 25, "can_hold_electrons": 3}, {"spin": "minority", "mean_eV": 1.86, "range_eV": [1.58, 2.09], "filled_percent": 50, "on_the_dopant_percent": 32, "on_its_neighbours_percent": 26, "can_hold_electrons": 2}], "dopant's_own_levels": [{"shell": "p", "lies": "in the gap", "spin": "majority", "mean_eV": 1.38, "range_eV": [1.16, 1.68], "filled_percent": 100, "on_the_dopant_percent": 32}, {"shell": "p", "lies": "in the gap", "spin": "minority", "mean_eV": 1.7, "range_eV": [1.33, 2.09], "filled_percent": 67, "on_the_dopant_percent": 32}], "energies_looked_at_eV": [-1.2, 6.6]}, "LAK, a meta-GGA made for gaps and bonding": {"k_mesh": "4×4×4, shifted off Γ", "spin": "It was started with a moment, and the array's moments are all parallel. An edge's level is the two spins' mean.", "outcome": "It gives no free carriers to the host's bands. The Fermi level lies in a partly filled band of the dopant's own making.", "moment_bohr_magnetons": {"cell": 1.0, "in_the_dopant's_sphere": 0.3, "in_its_neighbours'": 0.18}, "undoped_gap_eV": 3.008, "gap_change_eV": 0.1, "conduction_edge": {"shift_eV": -0.014, "weight_kept_percent": 94, "on_the_dopant_percent": 3.1, "split_in_the_minority_spin_between": [{"shift_eV": -0.191, "weight_percent": 23}, {"shift_eV": 0.053, "weight_percent": 70}], "minority_spin_over_majority_eV": 0.012}, "valence_edge": {"shift_eV": -0.114, "weight_kept_percent": 85, "on_the_dopant_percent": 0.7, "split_in_the_majority_spin_between": [{"shift_eV": -0.12, "weight_percent": 85}, {"shift_eV": 1.486, "weight_percent": 9}], "minority_spin_over_majority_eV": 0.012}, "valence_band_at_the_level_that_one_hole_for_each_dopant_would_reach": {"slope_over_the_undoped_band's": 0.92, "at_each_pair_of_k_points": [0.93, 0.91], "with_only_the_seven_nearest_put_down_to_the_array": 0.91, "with_the_array's_own_slowing": 0.8, "weight_kept_percent": 83, "on_the_dopant_percent": 0.4, "on_the_replaced_atom_when_undoped_percent": 1.2}, "scattering_potential_for_holes_eV_ang3": 110.0, "impurity_bands_in_the_gap": [{"spin": "majority", "mean_eV": 1.34, "range_eV": [1.11, 1.6], "filled_percent": 100, "on_the_dopant_percent": 32, "on_its_neighbours_percent": 26, "can_hold_electrons": 3}, {"spin": "minority", "mean_eV": 1.37, "range_eV": [1.33, 1.39], "filled_percent": 100, "on_the_dopant_percent": 31, "on_its_neighbours_percent": 27, "can_hold_electrons": 1}, {"spin": "minority", "mean_eV": 1.86, "range_eV": [1.6, 2.08], "filled_percent": 50, "on_the_dopant_percent": 32, "on_its_neighbours_percent": 27, "can_hold_electrons": 2}], "dopant's_own_levels": [{"shell": "p", "lies": "in the gap", "spin": "majority", "mean_eV": 1.34, "range_eV": [1.12, 1.6], "filled_percent": 100, "on_the_dopant_percent": 32}, {"shell": "p", "lies": "in the gap", "spin": "minority", "mean_eV": 1.7, "range_eV": [1.33, 2.08], "filled_percent": 67, "on_the_dopant_percent": 32}], "energies_looked_at_eV": [-1.1, 6.6]}, "agreement": "The methods agree on the number of free carriers. At the undoped lattice the gap widens in HSE06, r²SCAN, TASK and LAK."}, "run_times": ["PBEsol relaxation of a doped cell in VASP, 12 runs (72 atoms): 148 to 619 s each on 8 vCPUs (AMD EPYC, Intel Xeon).", "r²SCAN relaxation of a doped cell in VASP, 5 runs (72 to 128 atoms): 728 to 3,663 s each on 32 vCPUs (AMD EPYC, Intel Xeon).", "r²SCAN stress of the doped cell in VASP (128 atoms): 2,751 s on 32 vCPUs (AMD EPYC).", "r²SCAN stress of the undoped cell in VASP (128 atoms): 677 s on 32 vCPUs (AMD EPYC).", "r²SCAN bands of the doped cell in VASP (128 atoms): 1,995 s on 32 vCPUs (AMD EPYC).", "r²SCAN bands of the undoped cell in VASP (128 atoms): 928 s on 32 vCPUs (AMD EPYC).", "TASK bands of the doped cell in VASP (128 atoms): 2,213 s on 32 vCPUs (AMD EPYC).", "TASK bands of the undoped cell in VASP (128 atoms): 501 s on 32 vCPUs (Intel Xeon).", "LAK bands of the doped cell in VASP (128 atoms): 1,708 s on 32 vCPUs (AMD EPYC).", "LAK bands of the undoped cell in VASP (128 atoms): 839 s on 32 vCPUs (AMD EPYC).", "HSE06 bands of the doped cell in VASP (128 atoms): 18,341 s on 32 vCPUs (AMD EPYC).", "HSE06 bands of the undoped cell in VASP (128 atoms): 6,507 s on 32 vCPUs (AMD EPYC)."]}